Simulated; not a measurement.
{"formula": "Rb3V2Br9", "space_group": "P6_3/mmc", "property": "magnetic ground state among collinear orders", "method": {"name": "r²SCAN+U+rVV10 (U = 1 eV on V)", "program": "dft", "known_error": "On oxides and halides with a U in our tests, it told rightly whether a magnet has a net moment or is an antiferromagnet in 158 of 184, missed measured ordered moments by 0.3 μB on average, and gave an order to 10 of 11 that really have none. Its competing phases and elements may have used one too. Put on one zero, their energies agreed within 0.13 meV per atom in nine of ten, but about one magnetic run in fifty ended in another state."}, "notes": ["The moments are spins alone, and a site's is that within a sphere whose radius is about 0.4 of its atom's shortest bond.", "In our tests on five chlorides and bromides, the gap in r²SCAN with a U was up to 1.5 eV too narrow."], "caution": "Some of these results are doubtful; see the notes after them.", "values": {"magnetic_order": "ferromagnetic", "kind_of_order_is_decided_in_this_method": false, "net_moment_μB_per_formula_unit": 4.0, "magnetisation_T": 0.11, "site_moments_μB": {"V": 1.81}, "list_of_orders": [{"order": "spins opposed in none of the V–V pairs at 3.42 Å and 1/3 at 7.18 Å", "energy_meV_per_magnetic_atom": -0.3}, {"order": "spins opposed in none of the V–V pairs at 3.42 Å and 2/3 at 7.18 Å", "energy_meV_per_magnetic_atom": -0.1}, {"order": "parallel spins", "energy_meV_per_magnetic_atom": 0}, {"order": "spins opposed in none of the V–V pairs at 3.42 Å and all at 7.18 Å", "energy_meV_per_magnetic_atom": 0.7}, {"order": "spins opposed in all of the V–V pairs at 3.42 Å and 1/3 at 7.18 Å", "energy_meV_per_magnetic_atom": 0.8}]}, "structure": {"cell": {"a": 7.358, "c": 18.409}, "sites": [["Rb", "2b", 0, 0, 0.25], ["Rb", "4f", "1/3", "2/3", 0.0733], ["V", "4f", "1/3", "2/3", 0.6572], ["Br", "6h", 0.5072, 0.0144, 0.25], ["Br", "12k", 0.1688, 0.3376, 0.5874]], "relaxed_in": "r²SCAN+U+rVV10 (U = 1 eV on V)", "starting_structure": "a calculated one from the Materials Project"}, "ground_state": {"method": "r²SCAN+U+rVV10", "program": "dft", "energy_above_hull_meV_per_atom": 0}, "notes_on_the_results": {"notes": ["By their coarse meshes of k-points, the list's energies can be several meV off.", "The magnetic order is undecided, since the lowest states are too close to rank with confidence. One of them has opposed spins and no net moment, and the values are for another.", "No state is clearly lower than this one, of those found from 11 collinear starts. The list's distances and energies, per V, are from rougher runs with fewer k-points, on the structure relaxed from parallel spins. With the full k-points, and relaxed only where that promised a gain, the best other state lies 0.3 meV per V lower. That is so slight that parallel spins are shown by convention. The gap depends on the order: in r²SCAN+U+rVV10 and on the same k-points, another state, with opposed spins and no net moment, has a gap that is 0.22 eV wider. In the rougher runs, an opposed order at +1.0 meV per V has a gap in r²SCAN+U+rVV10 that is 0.37 eV wider than parallel spins'. The list leaves out further states, from +0.9 up.", "The electrons with a U may settle in several states, and this is the lowest that a search found in this cell."]}}